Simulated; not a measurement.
{"material": "amorphous Hf₅₄Ti₃₃La₁₃ oxide", "family": "amorphous high-κ oxides", "design": {"base": "Hf", "second": "Ti", "second_percent": 33, "third": "La", "third_percent": 13, "fourth": null, "fourth_percent": 0, "nitrogen": 0}, "nominal_atomic_percent": {"Hf": 18.4, "La": 4.43, "O": 65.93, "Ti": 11.24}, "method": "One cell of this glass, which learned potentials quenched from the melt and DFT then relaxed. One cell's values scatter about the glass's. Springs kept the hot anions from pairing. So fast a quench leaves more disorder than a real glass has, and the composition may really crystallise or unmix. VASP then calculated the cells in r²SCAN+rVV10 at one k-point, without spin. A cell counts as relaxed if no force is over 0.15 eV/Å. A learned potential proposes how the ions follow a strain or a field, and directions in which it slides are pinned. That can leave one cell's modulus a fifth too high. The moduli are Voigt's averages, an upper bound. Neighbours are counted within 1.32 times the cation's usual distance to its three nearest anions, and their means are over the cations. The mean bond length averages each kind of bond's median. The formation energy is from the elements' crystals and molecules, whose runs had their own cutoff and k-meshes, with no correction. The electrons' responses are plain r²SCAN's. The spectrum is of independent electrons on a finer mesh, with the empty bands raised by HSE06's shift. Tauc's line is fitted where α is 30,000 to 200,000 per cm, and no gap is given where it ends well below the cells' lowest transitions. The index is at 633 nm, from ε∞ in a finite field, with that spectrum's dispersion.", "check_against_measurements": {"summary": "Against measurements on dense films and bulk glasses of oxides and oxynitrides, this method's mean error, and its root-mean-square error in a change, were: density 1% low and 5% (45 cases); Young's modulus 18% low and 21% (29 cases); index 1% high and 3% (34 cases); dielectric constant κ 3% low and 37% (76 cases); Tauc gap 13% low and 23% (31 cases, and 1 with no value). Over amorphous materials of all sorts, they were 1% high and 2% for 50 bond lengths, and 1% high and 13% for 53 coordination numbers. No formation energy or thermal conductivity was compared.", "properties": {"density": {"bar": "met", "least_change_taken_as_resolved": "12%"}, "Young's modulus": {"bar": "missed, with an error in a change of 21% (23% among films), against a bar of 11% and 64% for predicting no change", "least_change_taken_as_resolved": "26%"}, "refractive index": {"bar": "missed, with an error in a change of 4.1% among films, against a bar of 3.5% and 19% for predicting no change", "least_change_taken_as_resolved": "7%"}, "dielectric constant κ": {"bar": "missed, with an error in a change of 37% (45% among films), against a bar of 15% and 90% for predicting no change", "least_change_taken_as_resolved": "57%"}, "Tauc gap": {"bar": "missed, with an error in a change of 23%, against a bar of 9% and 39% for predicting no change", "least_change_taken_as_resolved": "26%"}, "mean bond length": {"bar": "missed, with an error in a change of 2.7% among films, against a bar of 2% and 22% for predicting no change", "least_change_taken_as_resolved": "4%"}, "mean coordination number": {"bar": "missed, with an error in a change of 13% (15% among films), against a bar of 10% and 69% for predicting no change", "least_change_taken_as_resolved": "17%"}}}, "atoms_in_the_cell": {"Hf": 18, "La": 4, "O": 64, "Ti": 11}, "density_g_per_cm3": 7.102, "youngs_modulus_gpa": 112.871, "mean_coordination": 6.03, "mean_bond_length_angstrom": 2.096, "formation_energy_ev_per_atom": -3.588, "bulk_modulus_gpa": 90.309, "shear_modulus_gpa": 43.691, "failures": [], "structure_from_the_learned_potential": {"cubic_cell_side_angstrom": 10.758, "positions_angstrom": {"Hf": [[8.148, 1.862, 0.568], [7.006, 0.753, 5.929], [2.416, 9.953, 10.542], [10.517, 4.549, 8.353], [6.605, 4.26, 3.436], [4.629, 2.461, 0.884], [8.918, 3.374, 5.785], [7.947, 5.818, 0.064], [1.159, 7.878, 2.473], [4.099, 1.139, 8.537], [8.135, 8.751, 1.494], [6.873, 3.271, 8.844], [4.934, 3.149, 6.068], [1.382, 6.511, 5.537], [0.125, 7.46, 9.893], [6.739, 7.917, 5.075], [5.53, 10.193, 0.392], [5.148, 7.553, 2.275]], "La": [[1.434, 2.188, 5.696], [9.833, 9.99, 4.825], [2.757, 4.669, 3.096], [3.22, 5.815, 10.243]], "O": [[5.698, 3.88, 1.725], [2.872, 3.569, 0.721], [6.258, 9.364, 2.068], [4.082, 1.065, 2.327], [7.191, 9.43, 10.326], [3.353, 2.357, 7.049], [7.699, 1.587, 9.446], [8.314, 2.733, 2.611], [2.256, 0.25, 8.755], [8.13, 7.793, 3.387], [2.04, 4.664, 5.322], [1.881, 9.705, 2.003], [6.283, 1.236, 0.984], [10.371, 8.404, 8.153], [6.516, 5.302, 9.446], [0.411, 3.932, 1.774], [8.773, 10.66, 1.229], [1.387, 6.999, 0.744], [6.86, 2.896, 5.186], [4.704, 7.045, 8.911], [5.445, 4.602, 7.281], [8.873, 1.364, 5.552], [7.63, 10.335, 7.462], [7.582, 7.546, 8.577], [4.726, 3.931, 4.251], [1.637, 0.996, 0.858], [0.887, 8.557, 5.865], [4.998, 0.777, 5.296], [10.191, 9.068, 2.497], [10.182, 1.823, 0.837], [5.646, 8.257, 6.916], [10.374, 5.949, 6.691], [8.392, 3.962, 7.677], [3.939, 0.693, 10.572], [3.901, 6.195, 1.607], [0.699, 3.275, 9.577], [4.026, 8.855, 0.657], [0.004, 0.848, 3.134], [4.905, 2.799, 9.618], [4.87, 8.635, 4.223], [5.941, 1.857, 7.442], [8.802, 8.171, 5.874], [2.298, 8.446, 9.026], [8.298, 5.314, 2.052], [2.451, 10.699, 4.413], [8.077, 3.78, 10.603], [0.376, 9.532, 10.638], [10.397, 3.399, 4.378], [8.293, 4.976, 4.601], [2.964, 6.953, 6.763], [6.659, 7.11, 0.995], [9.412, 5.991, 9.276], [5.085, 10.053, 8.872], [7.287, 6.378, 6.431], [2.063, 2.444, 3.397], [7.279, 9.904, 4.819], [2.412, 7.092, 3.811], [6.022, 6.311, 3.71], [0.009, 6.548, 3.697], [9.297, 7.421, 0.496], [1.183, 5.888, 9.048], [0.377, 0.171, 6.694], [3.23, 9.724, 6.74], [10.637, 3.186, 6.924]], "Ti": [[6.759, 9.247, 8.489], [9.002, 6.166, 3.45], [3.99, 10.054, 5.065], [6.138, 6.27, 7.892], [2.4, 0.8, 2.738], [3.775, 8.155, 7.724], [10.666, 10.671, 1.389], [1.15, 9.547, 7.389], [9.038, 7.179, 7.29], [10.137, 2.665, 2.775], [1.104, 2.838, 0.456]]}}, "structure_relaxed_by_dft": {"cubic_cell_side_angstrom": 10.754, "positions_angstrom": {"Hf": [[8.142, 1.855, 0.571], [7.013, 0.757, 5.923], [2.422, 9.94, 10.546], [10.496, 4.552, 8.355], [6.616, 4.26, 3.427], [4.626, 2.442, 0.881], [8.914, 3.384, 5.787], [7.933, 5.816, 0.063], [1.149, 7.877, 2.464], [4.103, 1.132, 8.528], [8.136, 8.742, 1.501], [6.862, 3.271, 8.848], [4.94, 3.143, 6.06], [1.379, 6.513, 5.524], [0.115, 7.458, 9.892], [6.739, 7.9, 5.072], [5.538, 10.187, 0.387], [5.135, 7.564, 2.264]], "La": [[1.439, 2.2, 5.686], [9.825, 9.991, 4.822], [2.8, 4.682, 3.082], [3.201, 5.776, 10.212]], "O": [[5.695, 3.863, 1.722], [2.873, 3.56, 0.726], [6.261, 9.365, 2.069], [4.072, 1.04, 2.317], [7.209, 9.415, 10.332], [3.358, 2.351, 7.043], [7.68, 1.573, 9.449], [8.307, 2.726, 2.618], [2.264, 0.233, 8.755], [8.128, 7.763, 3.394], [2.038, 4.672, 5.307], [1.86, 9.707, 2.011], [6.278, 1.23, 0.984], [10.36, 8.409, 8.154], [6.499, 5.299, 9.451], [0.397, 3.936, 1.775], [8.768, 10.658, 1.229], [1.393, 7.004, 0.735], [6.868, 2.906, 5.183], [4.692, 7.034, 8.908], [5.446, 4.592, 7.29], [8.882, 1.371, 5.554], [7.625, 10.329, 7.456], [7.571, 7.53, 8.586], [4.734, 3.934, 4.246], [1.637, 0.987, 0.847], [0.887, 8.564, 5.853], [5.001, 0.796, 5.292], [10.174, 9.062, 2.498], [10.18, 1.822, 0.834], [5.647, 8.239, 6.921], [10.37, 5.952, 6.687], [8.382, 3.958, 7.676], [3.941, 0.682, 10.562], [3.906, 6.195, 1.573], [0.717, 3.303, 9.588], [4.021, 8.856, 0.665], [0.014, 0.848, 3.137], [4.903, 2.796, 9.616], [4.879, 8.643, 4.218], [5.944, 1.853, 7.435], [8.79, 8.166, 5.869], [2.29, 8.441, 9.022], [8.249, 5.294, 2.051], [2.454, 10.705, 4.423], [8.072, 3.778, 10.591], [0.37, 9.522, 10.648], [10.39, 3.412, 4.376], [8.292, 4.988, 4.595], [2.954, 6.958, 6.753], [6.66, 7.117, 0.992], [9.393, 5.998, 9.266], [5.099, 10.048, 8.871], [7.285, 6.369, 6.434], [2.059, 2.448, 3.384], [7.284, 9.899, 4.822], [2.418, 7.102, 3.798], [6.009, 6.317, 3.706], [0.018, 6.558, 3.706], [9.303, 7.388, 0.53], [1.165, 5.9, 9.024], [0.382, 0.181, 6.684], [3.256, 9.731, 6.741], [10.635, 3.205, 6.919]], "Ti": [[6.77, 9.243, 8.499], [9.012, 6.148, 3.427], [4.002, 10.059, 5.063], [6.124, 6.267, 7.897], [2.391, 0.793, 2.745], [3.765, 8.153, 7.723], [10.659, 10.667, 1.383], [1.137, 9.547, 7.389], [9.018, 7.169, 7.285], [10.132, 2.665, 2.781], [1.102, 2.834, 0.469]]}}, "run_times": ["melt and quench on the learned potential PET-MAD-S 1.6 (with VASP's single points, to correct its pressure), 6 runs (97 to 102 atoms): 6,405 to 11,289 s each on 4 vCPUs (AMD EPYC).", "r²SCAN+rVV10 relaxation in VASP, 6 runs (97 to 102 atoms): 467 to 1,912 s each on 16 vCPUs (AMD EPYC, Intel Xeon).", "r²SCAN response to a field in VASP, 4 runs (97 to 102 atoms): 2,138 to 3,485 s each on 16 vCPUs (AMD EPYC).", "r²SCAN+rVV10 force constants in VASP, 4 runs (97 to 102 atoms): 800 to 1,478 s each on 16 vCPUs (AMD EPYC, Intel Xeon).", "r²SCAN+rVV10 elastic constants in VASP, 6 runs (97 to 102 atoms): 1,364 to 3,909 s each on 16 vCPUs (AMD EPYC, Intel Xeon).", "HSE06 levels in VASP, 4 runs (97 to 102 atoms): 436 to 562 s each on 16 vCPUs (AMD EPYC).", "r²SCAN optical spectrum in VASP, 4 runs (97 to 102 atoms): 836 to 1,193 s each on 16 vCPUs (AMD EPYC, Intel Xeon)."]}